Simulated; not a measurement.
{"formula": "ZrVSi", "space_group": "P4/nmm", "property": "surface energy and work function", "of": {"face": "(1 0 1)", "terminations": ["half a plane of Zr, with Zr at 0.72 Å beneath it as cut", "half a plane of Zr, with V at 0.46 Å beneath it as cut"]}, "method": {"name": "r²SCAN on a slab", "program": "dft", "known_error": "In our r²SCAN tests on four faces of Fe and Ni, work functions were 0.25 to 1.0 eV too low, and Fe's mean surface energy matched measurement; other magnets' are untested."}, "notes": ["The slab was started in the crystal's magnetic order, and no other was tried at the face.", "The surface stress is rough: in our test on one face of a metal, it went from 0.8 to 1.9 N/m with the mesh and the thickness.", "The moments are sizes, for each element's outermost atoms, however deep those lie. Each is within a sphere whose radius is about 0.4 of its atom's shortest bond, so a change in that bond at the face changes the value by that alone.", "The cut leaves half of one plane on each side, and a face that ends in a whole plane can have very different values.", "The cut breaks 16.8 Zr–V (3.18 Å), 15.1 Zr–Si (2.73 to 2.87 Å), 13.4 Zr–Zr (3.30 to 3.68 Å), 6.7 V–Si (2.55 Å) and 6.7 V–V (2.60 Å) bonds per nm², for the two new faces together.", "The slab's two sides differ, so its energy and stress are their means, and any pair of numbers is in the order of the terminations.", "The slab is bare and stoichiometric. A learned potential (PET-OMat) chose its cut and starting positions, from which r²SCAN relaxed it, with its middle held. A reconstruction may have been missed, and no other thickness was tried."], "caution": "The crystal's structure or ground state is in some doubt; see the notes after the results.", "values": {"mean_surface_energy_J_per_m2": 2.74, "work_function_eV": [3.18, 3.48], "mean_tensile_surface_stress_averaged_over_directions_N_per_m": 1.0, "outer_atoms_move_out_from_slab_middle_A": [{"Zr": -0.15}, {"Zr": -0.11}], "moment_within_spheres_of_topmost_atoms_μB": [{"V": {"least": 1.51, "greatest": 1.84}}, {"V": 1.58}], "their_moment_within_spheres_in_the_crystal_μB": [{"V": 0.33}, {"V": 0.33}]}, "structure": {"origin_choice": 2, "cell": {"a": 3.678, "c": 7.233}, "sites": [["Zr", "2c", 0.25, 0.25, 0.3591], ["V", "2a", 0.75, 0.25, 0], ["Si", "2c", 0.25, 0.25, 0.756]], "relaxed_in": "r²SCAN", "starting_structure": "a measured one from the Crystallography Open Database", "slab": {"atoms": 48, "thickness_A": 13.1, "surface_cell": {"a": 3.68, "b": 16.23, "gamma": 90.0}}}, "ground_state": {"method": "r²SCAN", "program": "dft", "energy_above_hull_meV_per_atom": 0, "magnetic_order": "antiferromagnetic", "kind_of_order_is_decided_in_this_method": false}, "notes_on_the_results": {"notes": ["Another cut of this face gives 2.68 J/m², as the mean of its two sides.", "Another cut of this face gives 2.64 J/m².", "The remaining notes are on the crystal's structure and ground state.", "The magnetic order is undecided, since the lowest states are too close to rank with confidence. Only some starts reach its moments, and DFT often gives such a metal moments that the real one lacks, so this one's may not be real."]}, "run_times": {"this_property": ["The learned potential PET-OMat, first guess at the structure, which DFT may not use (12 atoms): 7 s on 4 vCPUs (AMD EPYC).", "The learned potential PET-OMat, screening and relaxations of candidate slabs, 3 runs (at most 96 atoms): from 35 s (1 face) to 2.2 min (12 faces) on 16 vCPUs (AMD EPYC), summing to 3.6 min.", "r²SCAN relaxation in a fixed cell, 6 runs (spin-polarised, cell with vacuum): from 40 s (12 atoms, 100 k-points, 5 steps) to 6.9 min (48 atoms, 30 k-points, 6 steps) on 16 vCPUs (AMD EPYC), summing to 19 min.", "r²SCAN single point, 3 runs (12 atoms): from 23 s (225 k-points, cell with vacuum) to 2.5 min (1,200 k-points, spin-polarised) on 4 vCPUs, summing to 3.6 min.", "r²SCAN single point, 6 runs: from 17 s (12 atoms, 1,125 k-points) to 6.7 min (48 atoms, 60 k-points, spin-polarised, cell with vacuum) on 16 vCPUs, summing to 15 min.", "Together these used 10 vCPU-hours.", "These runs were for 5 cuts of its faces together."]}}